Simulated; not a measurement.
{"series": "Ru(dmbd)(CO)3* → Ru(CH3C(CH2)C(CH2)CH2)(CO)3* + H* (dmbd is 2,3-dimethylbutadiene, C6H10) on Ru(10-15)", "what_changes": "the layer that covers the face", "about": "These values are gathered from the members' own records, and the series may have further members that aren't given here. A pair of members is compared in the methods that have both. The methods disagree on it if two put it in opposite orders, each by more than any stated margin, and it's otherwise too close to tell if one is within that margin. Signs are counted likewise. A percentage is null where the mean size is within the margin. Agreement between methods doesn't show that they're right.", "quantities": [{"quantity": "the top above the free molecule, in eV", "methods_and_checks": ["Plane-wave PAW DFT. rev-vdW-DF2 made the structures and vibrations, from starts that learned potentials proposed, and r²SCAN+rVV10, optB88-vdW and RPBE are single points on those structures. optB88-vdW is close kin to rev-vdW-DF2, so their agreement shows little. RPBE has no dispersion, so it binds large fragments too weakly, to the slab and to each other. A star marks what is adsorbed. Energies are electronic, with no zero-point energy unless they say so. PET-MAD ran with D3 dispersion. A covered cell keeps its whole layer, and no barrier to getting through that is counted. Against 15 barriers of small molecules on Ru, Rh, Ir and NiAl, derived from measurements (three are those of functionals that match molecular beams, one of them RPBE), the mean absolute error was 0.41 eV (46% of the mean size) in rev-vdW-DF2, 0.50 (55%) in r²SCAN+rVV10, 0.35 (39%) in optB88-vdW and 0.16 (18%) in RPBE. On average rev-vdW-DF2 put the 7 from the gas 0.56 eV (77%) too low, the 5 splittings on the surface 0.29 eV (31%) too low and the 3 recombinations 0.28 eV (22%) too high. In rev-vdW-DF2, 29 differences between them of over 0.2 eV (0.87 on average) were 58% off, and 86% had the right sign. So rev-vdW-DF2 missed our pass mark (0.2 eV and 25%, with differences under 50% off and 85% right in sign). RPBE met it. Trends between faces are barely tested. No measured case had a halogen, a precursor or a large ligand, or was on Mo or a silicide. That check is of clean faces. Among spectators only two values were checked, water's binding among O on Ru and CO's barrier to burning among O on Rh (with 0.44 of a layer, against the measured 0.5), and the mean absolute error was 0.18 eV (20% of the mean size) in rev-vdW-DF2, 0.33 (37%) in r²SCAN+rVV10, 0.18 (21%) in optB88-vdW and 0.27 (30%) in RPBE. These are too few for a pass."], "members": [{"member": "none", "rev-vdW-DF2": -4.43, "r²SCAN+rVV10": -5.2, "optB88-vdW": -4.12, "RPBE": -1.25}, {"member": "dmbd*, 2 in the cell, or 1.2 a nm² (dmbd is 2,3-dimethylbutadiene, C6H10)", "note": "Its own record lists doubts.", "rev-vdW-DF2": -3.47, "r²SCAN+rVV10": -4.12, "optB88-vdW": -3.12, "RPBE": 0.24}, {"member": "CO*, 10 in the cell, or 5.9 a nm²", "note": "Its own record lists doubts.", "rev-vdW-DF2": -4.03, "r²SCAN+rVV10": -4.84, "optB88-vdW": -3.87, "RPBE": 0.15}, {"member": "NH*, 10 in the cell, or 5.9 a nm²", "note": "Its own record lists doubts. ", "rev-vdW-DF2": -2.67, "r²SCAN+rVV10": -3.24, "optB88-vdW": -2.57, "RPBE": 0.25}, {"member": "O*, 10 in the cell, or 5.9 a nm²", "note": "Its own record lists doubts. ", "rev-vdW-DF2": -2.09, "r²SCAN+rVV10": -2.61, "optB88-vdW": -1.84, "RPBE": 1.24}, {"member": "H*, 20 in the cell, or 11.8 a nm²", "note": "Its own record lists doubts.", "rev-vdW-DF2": -1.28, "r²SCAN+rVV10": -1.86, "optB88-vdW": -0.75, "RPBE": 2.38}], "agreement": {"margin": 0.05, "all methods but RPBE": {"on_each_member's_sign": {"agree": 6, "disagree": 0}, "on_each_pair's_order": {"agree": 15, "disagree": 0}}, "all methods": {"on_each_member's_sign": {"agree": 1, "disagree": 5}, "on_each_pair's_order": {"agree": 14, "disagree": 0, "too_close_to_tell": 1}}, "r²SCAN+rVV10 against rev-vdW-DF2": {"on_each_member's_sign": {"agree": 6, "disagree": 0}, "on_each_pair's_order": {"agree": 15, "disagree": 0}, "mean_difference": -0.65, "mean_absolute_difference_as_percent_of_the_mean_size": 21.7, "mean_absolute_difference_in_changes_between_members_as_percent_of_their_mean_size": 9.5}, "optB88-vdW against rev-vdW-DF2": {"on_each_member's_sign": {"agree": 6, "disagree": 0}, "on_each_pair's_order": {"agree": 15, "disagree": 0}, "mean_difference": 0.283, "mean_absolute_difference_as_percent_of_the_mean_size": 9.5, "mean_absolute_difference_in_changes_between_members_as_percent_of_their_mean_size": 12.4}, "RPBE against rev-vdW-DF2": {"on_each_member's_sign": {"agree": 1, "disagree": 5}, "on_each_pair's_order": {"agree": 14, "disagree": 0, "too_close_to_tell": 1}, "mean_difference": 3.5, "mean_absolute_difference_as_percent_of_the_mean_size": 116.8, "mean_absolute_difference_in_changes_between_members_as_percent_of_their_mean_size": 36.7}}}]}